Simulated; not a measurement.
{"formula": "TlEuS2", "space_group": "R-3m", "property": "pair of antisites", "of": {"defect": "Eu and Tl on each other's sites", "charge": 0}, "method": {"name": "r²SCAN+rVV10 supercell, relaxed in a fixed cell", "program": "dft", "known_error": "It wasn't checked against measurement; in our tests larger cells changed it by up to 0.52 eV, and may change it by more where the two atoms aren't neighbours or leave their sites."}, "notes": ["Two nearby atoms of unlike elements, from among Eu and Tl, were exchanged in an antiferromagnetic supercell of 56 atoms that repeats every 11.0 Å, and all atoms were relaxed in the fixed cell.", "The values leave out spin–orbit coupling.", "The remaining notes are on the crystal's structure and ground state.", "r²SCAN can make the volume of a compound of divalent Eu 5% too small. It also binds trivalent Eu too weakly, by about 0.6 eV for each Eu atom beyond its usual error, in our test against measurement."], "caution": "The crystal's structure or ground state is in some doubt; see the notes after the results.", "structure": {"cell": {"a": 4.145, "c": 21.399}, "sites": [["Tl", "3a", 0, 0, 0], ["Eu", "3b", 0, 0, 0.5], ["S", "6c", 0, 0, 0.2362]], "relaxed_in": "r²SCAN+rVV10", "starting_structure": "a calculated one from the Materials Project"}, "values": {"energy_to_exchange_two_nearby_atoms_eV": -0.15}, "ground_state": {"method": "r²SCAN+rVV10", "program": "dft", "energy_above_hull_meV_per_atom": 34, "magnetic_order": "antiferromagnetic"}, "notes_on_the_results": {"notes": ["The pair is Eu–Tl (4.29 Å), whose exchange takes −0.15 eV. Since that is below zero, the crystal is lower with some atoms exchanged than in this order.", "The mean distance to the atoms that were nearest to each site goes from 2.82 to 2.79 Å with Tl on Eu's site (6 S, which end at 2.69 to 2.92 Å) and from 3.17 to 2.96 Å with Eu on Tl's site (6 S).", "The exchanged atoms' moments: Eu +6.5 μB, against −6.4 on its own site. Each is counted in a sphere whose size follows the atom's shortest bond, so part of a change can come from that. It has a net moment of 12.71 μB.", "A learned potential (PET-OMat) gave DFT its first guess, and found no other low minimum by pushing the atoms around this pair, leaving aside any in which it goes back.", "The remaining notes are on the crystal's structure and ground state.", "Its Eu has a moment of about 6 μB, which marks it as trivalent, or nearly so. The real trivalent ion has no moment in its ground state, since its orbital moment, which is left out here, cancels its spin. r²SCAN+rVV10 also puts its one empty majority-spin 4f level at or just above the Fermi level, which closes any real gap or makes it far too narrow.", "r²SCAN puts europium's filled 4f states too high, which often closes a gap. In that functional the crystal's electrons nearly fill whole bands, so the real one may well be a semiconductor.", "r²SCAN+rVV10 can choose the wrong magnetic order in a metal."]}, "run_times": {"this_property": ["The learned potential PET-OMat, relaxations of a supercell with an antisite pair (56 atoms, 1 defect position): 37 s on 16 vCPUs (Intel Xeon).", "r²SCAN+rVV10 relaxation in a fixed cell, 3 runs (56 atoms, 12 k-points, spin-polarised): from 1.8 min (4 steps) to 3.8 min (6 steps) on 16 vCPUs (AMD EPYC), summing to 8.1 min.", "r²SCAN+rVV10 single point, 3 runs (spin-polarised): from 9 s (8 atoms, 84 k-points) to 1.7 min (56 atoms, 12 k-points) on 16 vCPUs (AMD EPYC), summing to 3.2 min.", "r²SCAN+rVV10 single point (56 atoms, 120 k-points, spin-polarised): 7.6 min on 32 vCPUs (AMD EPYC).", "Together these used 7.2 vCPU-hours.", "Its runs, timed or not, include those on the perfect crystal."]}}